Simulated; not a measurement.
{"formula": "KLuP2S6", "space_group": "P-1", "property": "spin–orbit splittings at the band edges", "method": {"name": "r²SCAN with spin–orbit coupling", "program": "dft", "known_error": "In our tests on 11 semiconductors with no atom heavier than tellurium, r²SCAN's split-off energies were typically 5% under the measured ones (in Carrier and Wei, arXiv:cond-mat/0403409), while its gaps are usually too narrow, and its spin splittings have had only one test against measurement (Sakano et al., arXiv:1205.3005)."}, "notes": ["The bands, and so the gap, were made self-consistent with spin–orbit coupling, with no atom moved.", "The crystal has an inversion, which with time reversal keeps every level twofold, so no band's spins are split.", "Coordinates of k are in the reciprocal axes of the conventional cell.", "The remaining notes are on the crystal's structure and ground state.", "The gap in r²SCAN is typically 20 to 30% too narrow, by our tests."], "values": {"r²SCAN_gap_without_the_coupling_eV": 2.95, "r²SCAN_gap_with_the_coupling_eV": 2.95, "valence_top_at": "zone-boundary point k = (0, 0.5, 0.5)", "conduction_bottom_at": "zone-boundary point k = (0.5, 0, 0.5)", "valence_spin_splitting_meV": 0, "valence_spin_splitting_coefficient_α_eV_Å": 0, "conduction_spin_splitting_meV": 0, "conduction_spin_splitting_coefficient_α_eV_Å": 0}, "structure": {"cell": {"a": 6.989, "b": 7.197, "c": 9.535, "alpha": 86.08, "beta": 86.54, "gamma": 89.1}, "sites": [["K", "2i", 0.0141, 0.0963, 0.248], ["Lu", "2i", 0.4499, 0.6128, 0.2267], ["P", "2i", 0.158, 0.5211, 0.5166], ["P", "2i", 0.4446, 0.8904, 0.9367], ["S", "2i", 0.1778, 0.4882, 0.7287], ["S", "2i", 0.2047, 0.7897, 0.0447], ["S", "2i", 0.2267, 0.7765, 0.43], ["S", "2i", 0.3143, 0.332, 0.4103], ["S", "2i", 0.352, 0.3169, 0.0456], ["S", "2i", 0.4189, 0.0181, 0.7456]], "relaxed_in": "r²SCAN", "starting_structure": "a guess, made by putting other elements into another crystal's structure, and relaxing or resizing it with learned potentials"}, "ground_state": {"method": "r²SCAN", "program": "dft", "energy_above_hull_meV_per_atom": 0, "magnetic_order": "none"}, "notes_on_the_results": {"notes": ["Without the coupling, neither edge is a threefold level that lies clear of the other bands, so no split-off energy is given."]}, "run_times": {"this_property": ["r²SCAN+SOC single point with band energies (20 atoms, 24 k-points, with a search for the band edges over many further k-points): 38 s on 16 vCPUs (Intel Xeon)."]}}